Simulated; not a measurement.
{"formula": "Ca6Sb3P", "space_group": "P2_1/c", "property": "relaxed structure and formation energy", "method": {"name": "r²SCAN+rVV10", "program": "dft"}, "notes": ["A learned potential took the relaxation's first steps, and DFT finished it. No distortion of lower symmetry was looked for, except any that an order of spins or orbitals brings, so the crystal may be unstable against one.", "The values with spin–orbit coupling rest on a further run, with no atom moved. All the others leave it out.", "The hull is built from a list of measured and predicted phases of these elements, in the same method. Most of those were relaxed by a learned potential and then loosely by DFT, which in a few left the potential's cell as it was.", "A label such as Ca1 counts that element's sites, in the structure's order.", "The formation energy is relative to fcc Ca, rhombohedral Sb and black P (measured enthalpies usually start from red P or else from white P, which lies higher).", "Our list of phases has no other structure of this formula, so none was compared.", "The gap in r²SCAN+rVV10 is typically 20 to 30% too narrow, by our tests."], "structure": {"cell": {"a": 7.567, "b": 8.06, "c": 13.065, "beta": 124.88}, "sites": [["Ca", "4e", 0.1358, 0.1812, 0.4381], ["Ca", "4e", 0.2479, 0.7037, 0.4268], ["Ca", "4e", 0.3985, 0.0689, 0.2601], ["Sb", "2a", 0, 0, 0], ["Sb", "4e", 0.2233, 0.0739, 0.7468], ["P", "2d", 0.5, 0, 0.5]], "relaxed_in": "r²SCAN+rVV10", "before_relaxation": {"source": "a calculated one from the Alexandria database", "space_group": "P2_1/c", "cell": {"a": 7.597, "b": 8.111, "c": 13.139, "beta": 124.65}, "sites": [["Ca", "4e", 0.1365, 0.1802, 0.439], ["Ca", "4e", 0.2473, 0.7048, 0.4257], ["Ca", "4e", 0.3981, 0.0677, 0.2605], ["Sb", "2a", 0, 0, 0], ["Sb", "4e", 0.2213, 0.0751, 0.7461], ["P", "2d", 0.5, 0, 0.5]]}}, "values": {"formation_energy_eV_per_atom": -1.191, "energy_above_hull_meV_per_atom": 63, "cohesive_energy_eV_per_atom": 3.71, "band_gap_eV": 1.27, "gap_is_direct": true, "least_direct_gap_eV": 1.27, "density_g_per_cm3": 3.24, "volume_Å3_per_atom": 32.68, "magnetic_order": "none", "formation_energy_with_spin_orbit_eV_per_atom": -1.191, "band_gap_with_spin_orbit_eV": 1.21, "least_direct_gap_with_spin_orbit_eV": 1.21, "dimensions_of_bonding": 3, "is_polar": false, "nearest_neighbours_Å": {"Ca–P": 2.8, "Ca–Sb": 3.03}, "neighbours": {"Ca1": "1 P at 2.80 Å and 4 Sb (2 at 3.04 to 3.15 and 2 at 3.53 to 3.80 Å)", "Ca2": "1 P at 2.86 Å, 4 Sb (3 at 3.03 to 3.44 and 1 at 3.97 Å) and 4 Ca at 3.84 to 4.04 Å", "Ca3": "1 P at 2.82 Å and 3 Sb (1 at 3.04 and 2 at 3.13 Å) [CaPSb₃, with angles of 89 to 134°]", "Sb1": "6 Ca (2 at 3.03 and 4 at 3.04 Å) [octahedron, angles 83 to 97°]", "Sb2": "8 Ca at 3.13 to 3.97 Å", "P": "6 Ca (2 at 2.80, 2 at 2.82 and 2 at 2.86 Å) [PCa₆ octahedron, angles 85 to 95°]"}, "lowest_mixture_of_other_formulas": [{"formula": "Ca16Sb11", "space_group": "P-42_1m", "share_of_atoms": 0.45, "formation_energy_eV_per_atom": -1.224, "structure_is_from": "Alexandria"}, {"formula": "Ca3SbP", "space_group": "Pnma", "share_of_atoms": 0.417, "formation_energy_eV_per_atom": -1.287, "structure_is_from": "Alexandria"}, {"formula": "Ca5Sb2P", "space_group": "Pnma", "share_of_atoms": 0.133, "formation_energy_eV_per_atom": -1.255, "structure_is_by_analogy": true}], "energy_above_that_mixture_meV_per_atom": 63}, "notes_on_the_results": {"notes": ["No moments survive from a start with parallel spins.", "The band gap is direct, at Γ."], "on_the_method": {"known_error": "On compounds with a large volume per atom in our tests, it missed measured formation enthalpies by 0.06 eV per atom and volumes by 1.7% on average. Its competing phases and elements may have used any of our builds. Put on one zero, their energies agreed within 0.13 meV per atom in nine of ten, but about one magnetic run in fifty ended in another state."}}, "run_times": {"relaxation_and_ground_state": ["The learned potential PET-MAD, first guess at the structure, which DFT may not use (20 atoms): 17 s on 4 vCPUs (AMD EPYC).", "r²SCAN+rVV10 single point, 2 runs (20 atoms): 10 s (18 k-points, spin-polarised) and 11 s (72 k-points) on 16 vCPUs (AMD EPYC).", "r²SCAN+rVV10 single point (20 atoms, 12 k-points): 13 s on 4 vCPUs (AMD EPYC).", "r²SCAN+rVV10 relaxation (20 atoms, 18 k-points, 5 steps): 13 s on 16 vCPUs (AMD EPYC).", "r²SCAN+rVV10 single point with band energies, 2 runs (20 atoms, 18 k-points): 11 s (bands at 22 k-points) and 22 s (bands at 68 k-points) on 16 vCPUs (AMD EPYC).", "r²SCAN+rVV10+SOC single point with band energies (20 atoms, 12 k-points, bands at 13 k-points): 23 s on 16 vCPUs (AMD EPYC).", "Together these used 26 vCPU-minutes."]}}